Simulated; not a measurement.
{"material": "amorphous Ge₃₅Sb₃₄Se₃₁", "family": "selector and phase-change alloys", "design": {"base": "Ge", "second": "Sb", "second_percent": 34, "third": "Se", "third_percent": 31, "fourth": null, "fourth_percent": 0}, "nominal_atomic_percent": {"Ge": 35.0, "Sb": 34.0, "Se": 31.0}, "method": "One cell of this glass, which learned potentials quenched from the melt and DFT then relaxed. One cell's values scatter about the glass's. The melts were cooled under a load, which was chosen to bring six trial glasses near their measured densities. So fast a quench leaves more disorder than a real glass has, and the composition may really crystallise or unmix. VASP then calculated the cells in r²SCAN+rVV10 at one k-point, without spin. A cell counts as relaxed if no force is over 0.15 eV/Å. A learned potential proposes how the ions follow a strain or a field, and directions in which it slides are pinned. That can leave one cell's modulus a fifth too high. The moduli are Voigt's averages, an upper bound. Neighbours are counted within 0.4 Å of the sum of their covalent radii but not across four-membered rings, and their means are over the atoms. The mean bond length averages each kind of bond's median. The formation energy is from the elements' crystals and molecules, whose runs had their own cutoff and k-meshes, with no correction. The electrons' responses are plain r²SCAN's. The spectrum is of independent electrons on a finer mesh, with the empty bands raised by HSE06's shift. Tauc's line is fitted where α is 100,000 to 400,000 per cm. The index is at 1550 nm, from that spectrum alone. The index leaves out the defects' absorption, below the Tauc gap or under 0.25 eV in r²SCAN. A nearly gapless cell's index can be a fifth from the others'.", "check_against_measurements": {"summary": "Against measurements on chalcogenide films and glasses, this method's mean error, and its root-mean-square error in a change, were: density 3% low and 4% (32 cases, and 1 with no value); Young's modulus 14% low and 20% (32 cases); index 7% high and 11% (18 cases); dielectric constant κ 4% high and 24% (8 cases, and 2 with no value); Tauc gap 22% low and 29% (27 cases). Over amorphous materials of all sorts, they were 1% high and 2% for 50 bond lengths, and 1% high and 13% for 53 coordination numbers. Between like materials the Tauc gap did no better than predicting no change. There were too few cases to judge dielectric constant κ. No formation energy or thermal conductivity was compared.", "properties": {"density": {"bar": "met", "least_change_taken_as_resolved": "10%"}, "Young's modulus": {"bar": "missed, with an error in a change of 20%, against a bar of 13% and 44% for predicting no change", "least_change_taken_as_resolved": "22%"}, "refractive index": {"bar": "missed, with an error in a change of 11%, against a bar of 3.5% and 22% for predicting no change", "least_change_taken_as_resolved": "13%"}, "mean bond length": {"bar": "missed, with an error in a change of 2.7% among films, against a bar of 2% and 22% for predicting no change", "least_change_taken_as_resolved": "4%"}, "mean coordination number": {"bar": "missed, with an error in a change of 13% (15% among films), against a bar of 10% and 69% for predicting no change", "least_change_taken_as_resolved": "17%"}}, "failed": {"Tauc gap, between like materials": "an error in a change of 29%, against a bar of 9% and 24% for predicting no change"}}, "atoms_in_the_cell": {"Ge": 35, "Sb": 34, "Se": 31}, "density_g_per_cm3": 5.405, "youngs_modulus_gpa": 36.717, "mean_coordination": 3.1, "mean_bond_length_angstrom": 2.614, "formation_energy_ev_per_atom": -0.013, "refractive_index": 4.672, "tauc_gap_ev": 0.406, "bulk_modulus_gpa": 24.296, "shear_modulus_gpa": 14.709, "hse06_gap_between_levels_at_gamma_ev": 0.686, "failures": ["It gave no response to a field. Its Born charges missed their sum rule by over 0.1 e an atom, as a stalled run's can, and it is left out."], "structure_from_the_learned_potential": {"cubic_cell_side_angstrom": 14.093, "positions_angstrom": {"Ge": [[12.498, 5.951, 11.812], [13.325, 13.315, 8.441], [10.978, 8.096, 4.923], [10.568, 0.511, 13.585], [0.135, 8.425, 8.255], [9.557, 5.287, 7.204], [3.5, 8.862, 10.612], [0.166, 0.769, 4.326], [6.863, 13.165, 13.08], [5.204, 1.245, 2.639], [8.581, 4.202, 10.508], [7.293, 2.647, 13.993], [3.243, 7.542, 3.257], [11.031, 4.204, 10.744], [7.86, 13.905, 6.753], [4.993, 6.033, 4.058], [8.138, 1.793, 10.232], [10.383, 9.26, 1.827], [7.794, 4.786, 12.803], [13.371, 2.865, 0.595], [11.769, 4.056, 4.048], [7.893, 12.046, 0.993], [11.841, 1.181, 8.265], [9.552, 6.036, 0.036], [9.502, 0.446, 8.636], [2.054, 7.286, 0.336], [2.387, 13.151, 2.459], [3.932, 5.102, 7.958], [8.358, 0.925, 12.539], [11.378, 5.455, 1.736], [7.478, 5.481, 8.644], [12.161, 2.309, 6.092], [6.663, 3.018, 3.479], [12.292, 2.136, 10.444], [4.388, 7.402, 7.066]], "Sb": [[0.534, 3.367, 10.889], [0.585, 12.407, 6.348], [2.293, 8.314, 5.613], [0.1, 10.811, 14.01], [11.88, 7.759, 9.348], [8.735, 9.83, 11.773], [7.346, 7.817, 10.083], [10.957, 11.004, 6.975], [1.225, 5.534, 5.526], [6.717, 3.582, 6.141], [5.246, 11.584, 5.43], [4.629, 2.331, 0.302], [2.665, 11.915, 8.323], [4.279, 13.928, 13.057], [13.725, 11.085, 2.769], [13.412, 9.801, 6.036], [6.584, 13.093, 3.177], [6.136, 6.883, 12.5], [7.06, 9.525, 0.038], [2.29, 2.138, 8.94], [6.515, 11.496, 10.999], [0.815, 1.383, 13.086], [5.492, 1.067, 6.811], [12.619, 14.046, 11.994], [11.926, 11.376, 9.661], [11.192, 10.835, 13.881], [1.179, 5.849, 8.368], [3.811, 6.199, 10.988], [5.223, 9.294, 8.698], [1.196, 10.107, 10.05], [10.399, 12.954, 1.576], [5.765, 0.705, 9.656], [11.977, 5.079, 8.304], [6.597, 7.556, 5.533]], "Se": [[9.716, 10.204, 3.859], [11.033, 2.74, 0.203], [3.133, 0.863, 3.797], [3.964, 4.291, 5.393], [12.105, 7.762, 2.451], [12.782, 5.967, 5.248], [10.696, 7.45, 12.619], [1.326, 13.786, 9.778], [13.287, 5.256, 0.096], [2.587, 5.384, 13.105], [9.698, 12.663, 10.192], [8.476, 2.473, 2.025], [5.764, 9.501, 3.968], [9.219, 2.929, 6.762], [9.479, 5.954, 4.867], [2.103, 11.114, 3.658], [0.122, 13.5, 1.655], [8.45, 7.743, 1.477], [8.59, 0.037, 4.474], [3.983, 12.28, 0.99], [3.821, 8.623, 1.194], [11.908, 0.27, 4.803], [9.993, 8.671, 7.646], [5.964, 4.947, 2.222], [13.993, 3.036, 2.928], [4.214, 2.443, 10.759], [0.525, 2.377, 6.334], [0.379, 8.365, 13.151], [7.299, 11.59, 7.002], [1.406, 6.261, 2.363], [4.422, 10.356, 12.251]]}}, "structure_relaxed_by_dft": {"cubic_cell_side_angstrom": 14.102, "positions_angstrom": {"Ge": [[12.395, 5.952, 11.823], [13.356, 13.317, 8.513], [10.996, 8.06, 4.922], [10.541, 0.489, 13.619], [0.204, 8.36, 8.24], [9.537, 5.327, 7.202], [3.524, 8.929, 10.643], [0.188, 0.697, 4.341], [6.873, 13.167, 13.101], [5.196, 1.256, 2.673], [8.464, 4.201, 10.417], [7.272, 2.661, 14.004], [3.218, 7.582, 3.258], [10.934, 4.249, 10.662], [7.903, 13.861, 6.745], [5.005, 6.092, 4.061], [8.129, 1.752, 10.216], [10.355, 9.283, 1.831], [7.784, 4.782, 12.788], [13.348, 2.926, 0.598], [11.762, 3.843, 4.026], [7.899, 11.96, 0.977], [11.889, 1.179, 8.322], [9.517, 6.058, 0.021], [9.552, 0.434, 8.616], [1.968, 7.279, 0.301], [2.382, 13.131, 2.475], [4.155, 5.173, 7.954], [8.342, 0.92, 12.549], [11.263, 5.428, 1.806], [7.276, 5.464, 8.501], [12.277, 2.338, 6.174], [6.68, 3.051, 3.482], [12.216, 2.162, 10.515], [4.479, 7.479, 7.031]], "Sb": [[0.479, 3.368, 10.918], [0.578, 12.429, 6.371], [2.33, 8.338, 5.646], [0.1, 10.781, 13.999], [11.946, 7.784, 9.415], [8.655, 9.855, 11.774], [7.384, 7.761, 10.093], [11.059, 10.97, 7.121], [1.22, 5.491, 5.521], [6.819, 3.498, 6.16], [5.349, 11.611, 5.352], [4.629, 2.342, 0.312], [2.68, 11.951, 8.313], [4.297, 13.969, 13.053], [13.777, 10.919, 2.776], [13.458, 9.798, 6.048], [6.621, 13.118, 3.116], [6.093, 6.864, 12.499], [6.898, 9.464, 0.004], [2.243, 2.203, 8.885], [6.52, 11.59, 10.945], [0.786, 1.426, 13.132], [5.515, 1.01, 6.797], [12.621, 0.002, 12.06], [12.008, 11.388, 9.836], [11.189, 10.833, 13.867], [1.216, 5.752, 8.398], [3.777, 6.251, 10.995], [5.298, 9.302, 8.742], [1.22, 10.127, 10.015], [10.392, 12.933, 1.595], [5.682, 0.742, 9.681], [12.031, 5.099, 8.296], [6.672, 7.652, 5.465]], "Se": [[9.751, 10.278, 3.852], [11.029, 2.739, 0.152], [3.122, 0.866, 3.809], [4.068, 4.328, 5.463], [12.044, 7.745, 2.502], [12.788, 5.849, 5.205], [10.604, 7.489, 12.571], [1.406, 13.827, 9.806], [13.183, 5.322, 0.153], [2.558, 5.37, 13.122], [9.737, 12.702, 10.218], [8.5, 2.53, 2.018], [5.794, 9.54, 3.846], [9.355, 2.917, 6.673], [9.468, 6.006, 4.832], [2.152, 11.116, 3.731], [0.043, 13.397, 1.779], [8.414, 7.781, 1.461], [8.595, 0.074, 4.448], [3.977, 12.293, 0.978], [3.7, 8.666, 1.148], [11.972, 0.222, 4.903], [10.006, 8.678, 7.782], [5.931, 4.963, 2.214], [14.012, 2.991, 2.91], [4.222, 2.556, 10.825], [0.683, 2.335, 6.411], [0.342, 8.344, 13.025], [7.438, 11.508, 6.886], [1.359, 6.313, 2.373], [4.439, 10.496, 12.257]]}}, "run_times": ["melt and quench on a learned NEP in LAMMPS, and an anneal on PET-MAD-S 1.6, 6 runs (100 atoms): 986 to 1,136 s each on 4 vCPUs (AMD EPYC).", "r²SCAN+rVV10 relaxation in VASP, 6 runs (100 atoms): 330 to 997 s each on 16 vCPUs (AMD EPYC, Intel Xeon).", "r²SCAN response to a field in VASP, 4 runs (100 atoms): 2,647 to 3,670 s each on 16 vCPUs (AMD EPYC).", "r²SCAN+rVV10 elastic constants in VASP, 6 runs (100 atoms): 804 to 1,261 s each on 16 vCPUs (AMD EPYC, Intel Xeon).", "HSE06 levels in VASP, 4 runs (100 atoms): 147 to 191 s each on 16 vCPUs (AMD EPYC, Intel Xeon).", "r²SCAN optical spectrum in VASP, 4 runs (100 atoms): 525 to 797 s each on 16 vCPUs (AMD EPYC, Intel Xeon).", "r²SCAN+rVV10 force constants in VASP, 2 runs (100 atoms): 482 to 731 s each on 16 vCPUs (AMD EPYC)."]}